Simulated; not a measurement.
{"formula": "CeRu4P12", "space_group": "Im-3", "property": "relaxed structure and ground state", "method": {"name": "HSEsol", "program": "dft", "in_general": "The crystal is relaxed with density functional theory in a plane-wave PAW code, using HSEsol, a hybrid of PBEsol with a quarter of exact exchange at short range, with spin. DFT starts from a learned potential's guess (PET-MAD or PET-OMat) where that lies near the starting structure, and from the starting structure too where the guess goes far. A few collinear magnetic orders are tried wherever a moment survives, and the relaxation keeps the starting symmetry unless such an order lowers it. All this is at 0 K, for perfectly ordered crystals, without zero-point energy, spin–orbit coupling, a Hubbard U or long-range dispersion forces. Here r²SCAN relaxes each crystal first and searches its magnetic orders. HSEsol then relaxes it again on a coarser k-mesh, and its energy is corrected to the usual mesh by the change that r²SCAN shows between the two. In HSE06, where we tested it, that leaves an error of about 2 meV per atom in an insulator, and up to 20 in a metal. Where both functionals give a crystal no moments and a gap of over 0.15 eV, and r²SCAN shows that the coarser mesh displaces its structure, that is corrected in the same way.", "caveats": ["Elemental Ce has several states of the f electrons in HSEsol, and we haven't checked that the lowest is found. So a formation energy is less sure than usual.", "HSEsol keeps HSE06's screening length, which HSE06's authors chose partly by its agreement with 13 solids' measured band gaps, and this crystal may have been among them."]}, "notes": ["Ce's 4f electrons are in the valence. Functionals often place such levels poorly, and we haven't tested HSEsol on them.", "Elemental Ce has several states of the f electrons in HSEsol, and we haven't checked that the lowest is found. So a formation energy is less sure than usual."], "structure": {"cell": {"a": 7.973}, "sites": [["Ce", "2a", 0, 0, 0], ["Ru", "8c", 0.25, 0.25, 0.25], ["P", "24g", 0, 0.144, 0.358]], "relaxed_in": "HSEsol", "starting_structure": "a calculated one from the Materials Project", "before_relaxation": {"space_group": "Im-3", "cell": {"a": 8.055}, "sites": [["Ce", "2a", 0, 0, 0], ["Ru", "8c", 0.25, 0.25, 0.25], ["P", "24g", 0, 0.1433, 0.3565]]}}, "values": {"volume_Å3_per_atom": 14.91, "density_g_per_cm3": 6.0, "formation_energy_eV_per_atom": -0.909, "band_gap_eV": 0.39, "least_direct_gap_eV": 0.42, "magnetic_order": "antiferromagnetic", "net_spin_moment_μB_per_formula_unit": 0.0, "largest_atomic_spin_moment_μB": 0.9}, "notes_on_the_results": {"notes": ["Relaxed CeRu₄P₁₂: space group Im-3, 17 atoms in the primitive cell, 14.91 Å³ per atom, 6.00 g/cm³", "Neighbours: Ce has 12 P at 3.08 Å and 8 Ru at 3.45 Å. Ru has 6 P at 2.33 Å and 2 Ce at 3.45 Å [RuP₆ octahedron, angles 82 to 98°]. P has 2 P at 2.26 and 2.30 Å, 2 Ru at 2.33 Å and 1 Ce at 3.08 Å. The shortest Ru–Ru distance is 3.99 Å.", "Formation energy: −0.909 eV per atom, from fcc Ce (space group Fm-3m, ferromagnetic in the lowest state that our search found in HSEsol), hcp Ru (space group P6_3/mmc) and black P (space group Cmce; measured enthalpies usually start from red P or else from white P, which lies higher).", "Magnetism: undecided, since the states that were compared may fill their orbitals differently. The results here are for the one that ends lowest, which is antiferromagnetic, with no net moment. That doubt is from r²SCAN's search. Spins are opposed in all of the Ce–Ce pairs at 6.90 Å and in none at 7.97 Å. The spins form alternating (100) layers, 4.0 Å apart. The moments within atomic spheres, whose radii are about 0.4 of each atom's shortest bond and so grow with it, are Ce ±0.90 μB. With these spins parallel, the net moment is 0.56 μB per formula unit, which counts the spin outside the spheres too. r²SCAN searched the magnetic orders from four collinear starts, and its best with opposed spins was then relaxed in HSEsol, as were parallel spins. In HSEsol it lies 43 meV per Ce below them, give or take 340 on these k-meshes, which is too little to rank them. The order that can't be ranked against this one has a net moment. So that difference isn't given as the energy between orders.", "r²SCAN had relaxed the crystal to 15.43 Å³ per atom.", "Band gap (HSEsol): 0.39 eV, indirect. The least direct gap is 0.42 eV. That is in the zone of the magnetic cell, which is twice as large as the crystal's primitive cell and folds its bands. On this structure r²SCAN's gap is 0.47 eV, and its least direct gap is 0.53 eV."]}, "run_times": {"this_calculation": ["r²SCAN single point, 11 runs: from 11 s (17 atoms, 5×5×5 k-mesh, light settings) to 5.9 min (17 atoms, 6×6×6 k-mesh, spin-polarised) on 4 vCPUs, summing to 22 min.", "r²SCAN single point, 9 runs (spin-polarised): from 12 s (17 atoms, 6×6×6 k-mesh, light settings) to 3.1 min (34 atoms, 108 k-points, light settings) on 16 vCPUs (AMD EPYC), summing to 10 min.", "r²SCAN relaxation (17 atoms, 6×6×6 k-mesh, spin-polarised, 5 steps): 58 s on 16 vCPUs (AMD EPYC).", "HSEsol single point, 4 runs (spin-polarised): from 2.2 min (17 atoms, 32 k-points) to 11 min (34 atoms, 16 k-points) on 16 vCPUs, summing to 24 min.", "PBEsol+U single point, 6 runs (spin-polarised): from 9 s (17 atoms, 3×3×3 k-mesh) to 52 s (34 atoms, 2×2×2 k-mesh) on 4 vCPUs, summing to 3.1 min.", "PBEsol+U search for the lowest filling of the orbitals, 3 runs (spin-polarised, light settings): from 16 s (17 atoms, 3×3×3 k-mesh) to 78 s (34 atoms, 2×2×2 k-mesh) on 4 vCPUs, summing to 2.6 min.", "HSEsol relaxation, 2 runs (spin-polarised, 5 steps): 7.8 min (17 atoms, 32 k-points) and 15 min (34 atoms, 16 k-points) on 16 vCPUs.", "r²SCAN single point with band energies, 2 runs (34 atoms, 5×5×5 k-mesh, spin-polarised): 65 s (bands at 13 k-points) and 4.5 min (bands at 32 k-points) on 16 vCPUs.", "HSEsol single point with band energies, 2 runs (34 atoms, 3×3×3 k-mesh, bands at 4 k-points, spin-polarised): 4.8 to 38 min each on 32 vCPUs.", "Together these used 42 vCPU-hours."]}}